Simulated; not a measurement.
{"formula": "V5Si3", "space_group": "I4/mcm", "property": "relaxed structure and ground state", "method": {"name": "BLYP", "program": "dft", "in_general": "The crystal is relaxed with density functional theory in a plane-wave PAW code, using BLYP, a GGA functional, with spin. DFT starts from a learned potential's guess (PET-MAD or PET-OMat) where that lies near the starting structure, and from the starting structure too where the guess goes far. A few collinear magnetic orders are tried wherever a moment survives, and the relaxation keeps the starting symmetry unless such an order lowers it. All this is at 0 K, for perfectly ordered crystals, without zero-point energy, spin–orbit coupling, a Hubbard U or long-range dispersion forces."}, "values": {"volume_Å3_per_atom": 13.53, "density_g_per_cm3": 5.2, "formation_energy_eV_per_atom": -0.379, "band_gap_eV": 0.0, "magnetic_order": "none"}, "structure": {"cell": {"a": 9.502, "c": 4.796}, "sites": [["V", "4b", 0, 0.5, 0.25], ["V", "16k", 0.0747, 0.2251, 0], ["Si", "4a", 0, 0, 0.25], ["Si", "8h", 0.1651, 0.6651, 0]], "relaxed_in": "BLYP", "starting_structure": "a measured one from the Crystallography Open Database", "before_relaxation": {"space_group": "I4/mcm", "cell": {"a": 9.429, "c": 4.756}, "sites": [["V", "4b", 0, 0.5, 0.25], ["V", "16k", 0.074, 0.223, 0], ["Si", "4a", 0, 0, 0.25], ["Si", "8h", 0.17, 0.67, 0]]}}, "measured": ["Measured at an unlisted temperature: a = 9.429 Å and c = 4.756 Å (Acta Chemica Scandinavica 9, 1107, 1955; COD 1539602). The relaxed volume is 2.4% larger. In the measured cell, the relaxed fractional coordinates put every atom within 0.07 Å of its measured place."], "notes_on_the_results": {"notes": ["Relaxed V₅Si₃: space group I4/mcm, 16 atoms in the primitive cell, 13.53 Å³ per atom, 5.20 g/cm³", "Neighbours: V1 has 10 V (2 at 2.40 and 8 at 2.96 Å) and 4 Si at 2.52 Å. V2 has 6 Si at 2.51 to 2.75 Å and 9 V at 2.69 to 3.19 Å. Si1 has 2 Si at 2.40 Å and 8 V at 2.55 Å. Si2 has 10 V at 2.51 to 2.75 Å.", "Formation energy: −0.379 eV per atom, from bcc V (space group Im-3m) and Si (space group Fd-3m).", "Magnetism: no moments. No lower state came from starting with parallel or opposed spins.", "Band gap (BLYP): none, so it is a metal. The density of states at the Fermi level, averaged over about 0.1 eV, is 0.69 per eV per atom."]}, "run_times": {"this_calculation": ["BLYP single point, 16 runs: from 7 s (16 atoms, 160 k-points, light settings) to 63 s (32 atoms, 80 k-points, spin-polarised, light settings) on 4 vCPUs, summing to 6.0 min.", "BLYP relaxation (16 atoms, 180 k-points, 6 steps): 16 s on 4 vCPUs (AMD EPYC).", "BLYP single point with band energies (16 atoms, 192 k-points, bands at 129 k-points): 8 s on 16 vCPUs (AMD EPYC).", "Together these used 27 vCPU-minutes."]}}